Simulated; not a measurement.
{"formula": "Ag2AlAsSe4", "space_group": "I-4", "property": "spin–orbit splittings at the band edges", "method": {"name": "r²SCAN with spin–orbit coupling", "program": "dft", "known_error": "In our tests on 11 semiconductors with no atom heavier than tellurium, r²SCAN's split-off energies were typically 5% under the measured ones (in Carrier and Wei, arXiv:cond-mat/0403409), while its gaps are usually too narrow, and its spin splittings have had only one test against measurement (Sakano et al., arXiv:1205.3005)."}, "notes": ["The bands, and so the gap, were made self-consistent with spin–orbit coupling, with no atom moved.", "Coordinates of k are in the reciprocal axes of the conventional cell.", "The remaining notes are on the crystal's structure and ground state.", "r²SCAN+rVV10 puts Cu's and Ag's filled d levels too high, so such a compound's gap is typically 0.6 to 1.1 eV too narrow, and can close."], "values": {"r²SCAN_gap_without_the_coupling_eV": 1.12, "r²SCAN_gap_with_the_coupling_eV": 1.07, "valence_top_at": "near k = (0.35, 0.09, 0.01)", "conduction_bottom_at": "near k = (0.01, 0, 0.24)", "valence_spin_splitting_meV": 82, "conduction_spin_splitting_meV": 3}, "structure": {"cell": {"a": 6.054, "c": 11.308}, "sites": [["Ag", "2a", 0, 0, 0], ["Ag", "2c", 0, 0.5, 0.25], ["Al", "2b", 0, 0, 0.5], ["As", "2d", 0, 0.5, 0.75], ["Se", "8g", 0.2304, 0.2342, 0.618]], "relaxed_in": "r²SCAN+rVV10", "starting_structure": "a calculated one from the Alexandria database"}, "ground_state": {"method": "r²SCAN+rVV10", "program": "dft", "energy_above_hull_meV_per_atom": 127, "magnetic_order": "none"}, "notes_on_the_results": {"notes": ["Without the coupling, neither edge is a threefold level that lies clear of the other bands, so no split-off energy is given.", "Spins at the valence edge: the band's two branches lie 82 meV apart. The edge is a valley away from the k-points at which time reversal makes them meet, so it has no linear coefficient. Of such points the band comes nearest to the edge at the zone-boundary point k = (0.5, 0, 0.5), 235 meV lower, near which its branches part by 2αk, with α of 0.25 eV Å roughly along [1 3 −2], 0.13 roughly along [3 −1 0], and next to nothing at right angles to both.", "Spins at the conduction edge: the band's two branches lie 3.4 meV apart. The edge lies 0.134 Å⁻¹ from Γ, where time reversal makes them meet, and 6.2 meV lower than the band there. That is more than the splitting, so the edge has been moved by something else, and no linear coefficient describes it. Close to Γ the band's branches part by 2αk, with α of 0.10 eV Å across [0 0 1] and next to nothing along it, which doesn't count as the edge's."]}, "run_times": {"this_property": ["r²SCAN single point, 2 runs (8 atoms): 8 s (4×4×4 k-mesh) and 13 s (200 k-points) on 4 vCPUs (AMD EPYC).", "r²SCAN single point with band energies, 3 runs (8 atoms, 4×4×4 k-mesh): from 12 s (bands at 19 k-points) to 18 s (bands at 63 k-points) on 4 vCPUs (AMD EPYC), summing to 42 s.", "r²SCAN+SOC single point with band energies (8 atoms, 4×4×4 k-mesh, with a search for the band edges over many further k-points): 20 s on 16 vCPUs (AMD EPYC).", "Together these used 9.5 vCPU-minutes."]}}